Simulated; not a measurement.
{"material": "GaN with Zn on 8.33% of the cation sites and Si on 8.33% of the cation sites, as a (0001) film at 0% biaxial strain", "series": ["GaN with 4 X on cation sites and 4 Si on cation sites, in a cell of 48 formula units, as a film at 0% strain: the element X changes", "GaN with 4 Zn on cation sites and 4 X on cation sites, in a cell of 48 formula units, as a film at 0% strain: the element X changes", "GaN with n Zn on cation sites and n Si on cation sites, in a cell of 48 formula units, as a film at 0% strain: the number n changes", "GaN with 4 Zn on cation sites and 4 Si on cation sites, in a cell of 48 formula units, as a film: the strain changes"], "method": "Plane-wave PAW DFT in our DFT code, with static nuclei, in a neutral periodic cell of 48 formula units, Ga40Zn4Si4N48. Structures were searched with the learned potential PET-MAD, which also proposed the steps, and relaxed on r²SCAN+rVV10's forces at the k-point (¼, ¼, ¼). Values in r²SCAN, PBEsol and LDA are each relaxed again in that functional, on its own lattice, and HSE06's are single points on the r²SCAN+rVV10 structures. Energies, gaps and charges are taken on four k-points that include Γ, after a search for lower electronic states, which also tries spin in the main method, and in the others if the gap is narrow. A gap is between the last filled and the first empty level there, a defect's included. The smooth cutoff is centred at 570 eV, or 510 eV in HSE06. The film is a bulk cell with no surfaces, whose plane is held at this strain from the same composition's stress-free wurtzite phase (positive is tensile). Its height is free. The cations are in one fixed quasi-random arrangement. Coordinations are Hoppe's effective ones, with their weighted bond lengths. The layered structure is the wurtzite's own cell, relaxed with each column's mean buckling held at zero, so it needn't be a minimum. Two cells' levels are lined up by the mean electrostatic potential at their N atoms. There is no vibrational, surface or interface energy.", "known_errors": ["The checks against measurements give mean differences, for r²SCAN+rVV10 unless another method is named. Our marks were set beforehand. A value's is in brackets, and changes between compositions or stresses have to be within 50% of their size, with 80% going the right way.", "The lattice constant a, against AlScN and GaScN films: 0.8% off on 13 values (mark 1%); the changes are 31% off; 9 of 9 go the right way. This met our marks.", "The ratio c/a, against AlScN, AlBN, GaScN and ZnMgO films: 0.9% off on 20 values (mark 1.5%); the changes are 33% off; 12 of 12 go the right way. This met our marks.", "The HSE06 gap, against AlScN, AlBN, AlYN and ZnMgO films: 12% off on 13 values (mark 10%); the changes are 39% off; 7 of 8 go the right way. This missed our marks.", "The dopant's share past which rock salt is lower than wurtzite, against where it first appears in films: 33% off on 4 values (mark 25%). This missed our marks. It's 49% against 35 to 40% in AlScN, 37% against 58% in ZnMgO, and 19% against 30% in AlCrN.", "Other dopants weren't checked, nor the effects of vacancies or strain.", "VASP's r²SCAN+rVV10 differs by 1% on 7 energies (of 339 meV per formula unit on average).", "In undoped crystals, on 33 energies (of 350 meV per formula unit on average), the differences from the RPA are 3% for r²SCAN+rVV10, 5% for r²SCAN, 9% for PBEsol, 6% for LDA and 4% for HSE06.", "A doped cell's stress-free phases are searched twice, the second time harder. So a lower form may remain.", "Another quasi-random arrangement of the dopants changed 36 energies between phases by 5% on average, and 27 meV per formula unit at most."], "energy_over_the_wurtzite_phase_meV_per_formula_unit": {"layered hexagonal (held flat)": {"r²SCAN+rVV10": 553.4, "r²SCAN": 547.8, "PBEsol": 523.2, "LDA": 547.5, "HSE06": 558.0, "methods_agree_on_the_sign": "yes"}}, "lowest_of_these": {"r²SCAN+rVV10": "wurtzite", "r²SCAN": "wurtzite", "PBEsol": "wurtzite", "LDA": "wurtzite", "HSE06": "wurtzite"}, "changes": {"from": "GaN with Zn on 8.33% of the cation sites and Si on 8.33% of the cation sites, stress-free", "the layered hexagonal (held flat) phase's energy over the wurtzite phase's, in meV per formula unit": {"r²SCAN+rVV10": 91.7, "r²SCAN": 79.5, "PBEsol": 89.9, "LDA": 97.6, "HSE06": 95.1, "methods_agree_on_the_sign": "yes"}, "the wurtzite phase's gap, in eV": {"r²SCAN+rVV10": 0.0, "r²SCAN": 0.0, "PBEsol": 0.0, "LDA": 0.0, "HSE06": 0.0, "methods_agree_on_the_sign": "too close to tell"}, "the wurtzite phase's last filled and first empty levels, in eV": {"HSE06": [0.0, 0.0]}}, "phases": {"wurtzite": {"search": "PET-MAD relaxed 17 starts, of which 17 kept this phase, and r²SCAN+rVV10 refined 1.", "r²SCAN+rVV10": {"a_A": 3.162, "c_A": 5.157, "c_over_a": 1.631, "mean_u": 0.3766, "least_and_most_buckling_of_a_column_A": [0.58, 0.72], "volume_per_cation_site_A3": 22.33, "by_element": {"Ga": {"coordination": 3.9, "bond_A": 1.938, "bader_charge_e": 1.67}, "Zn": {"coordination": 4.0, "bond_A": 2.009, "bader_charge_e": 1.12}, "Si": {"coordination": 4.0, "bond_A": 1.783, "bader_charge_e": 3.13}, "N": {"coordination": 3.8, "bond_A": 1.922, "bader_charge_e": -1.75}}, "mean_stress_in_the_plane_GPa": -0.1}, "r²SCAN": {"a_A": 3.169, "c_A": 5.168}, "PBEsol": {"a_A": 3.168, "c_A": 5.168}, "LDA": {"a_A": 3.138, "c_A": 5.123}, "gap_eV": {"r²SCAN+rVV10": 1.99, "r²SCAN": 2.0, "PBEsol": 1.53, "LDA": 1.75, "HSE06": 2.92}}, "layered hexagonal (held flat)": {"r²SCAN+rVV10": {"a_A": 3.162, "c_A": 5.0, "c_over_a": 1.581, "mean_u": 0.5, "least_and_most_buckling_of_a_column_A": [0.0, 0.0], "volume_per_cation_site_A3": 21.65, "by_element": {"Ga": {"coordination": 3.1, "bond_A": 1.853, "bader_charge_e": 1.7}, "Zn": {"coordination": 3.1, "bond_A": 1.893, "bader_charge_e": 1.11}, "Si": {"coordination": 3.3, "bond_A": 1.727, "bader_charge_e": 3.14}, "N": {"coordination": 3.1, "bond_A": 1.841, "bader_charge_e": -1.77}}, "mean_stress_in_the_plane_GPa": -18.1}, "r²SCAN": {"a_A": 3.169, "c_A": 5.055}, "PBEsol": {"a_A": 3.168, "c_A": 5.007}, "LDA": {"a_A": 3.138, "c_A": 4.952}, "gap_eV": {"r²SCAN+rVV10": 2.12, "r²SCAN": 2.07, "PBEsol": 1.62, "LDA": 1.87, "HSE06": 2.97}, "last_filled_and_first_empty_levels'_shifts_from_the_wurtzite_phase_eV": {"HSE06": [0.08, 0.13]}}}, "r²SCAN+rVV10_structure_of_the_wurtzite_phase": {"cell_A": [[9.487, 0.0, 0.0], [0.0, 10.954, 0.0], [0.0, 0.0, 10.315]], "fractional_positions": {"Ga": "0.9984 0.9989 0.9990; 0.1679 0.2497 0.9975; 0.0004 0.1678 0.2502; 0.1660 0.4156 0.2515; 0.0028 0.9994 0.5017; 0.1703 0.2485 0.5023; 0.9995 0.1674 0.7505; 0.1704 0.4182 0.7448; 0.0000 0.4987 0.9971; 0.1707 0.7492 0.9981; 0.9985 0.6646 0.2521; 0.1689 0.9170 0.2527; 0.0012 0.5012 0.5016; 0.1643 0.7511 0.5025; 0.0010 0.6677 0.7505; 0.1675 0.9161 0.7510; 0.3357 0.9983 0.9972; 0.5010 0.2514 0.9976; 0.3341 0.1658 0.2508; 0.4980 0.4175 0.2512; 0.4958 0.2491 0.5043; 0.3353 0.1646 0.7502; 0.3337 0.5021 0.9973; 0.4985 0.7476 0.9956; 0.5022 0.9193 0.2526; 0.5016 0.7508 0.4991; 0.4993 0.9149 0.7508; 0.8312 0.2517 0.9981; 0.6640 0.1683 0.2515; 0.6636 0.0000 0.5021; 0.8330 0.2481 0.4999; 0.6648 0.1677 0.7509; 0.8318 0.4173 0.7481; 0.6665 0.5001 0.9958; 0.8312 0.7511 0.9979; 0.8296 0.9193 0.2534; 0.6651 0.5007 0.4993; 0.8342 0.7522 0.5011; 0.6660 0.6664 0.7473; 0.8334 0.9172 0.7510", "Zn": "0.3332 0.9997 0.5039; 0.4983 0.4190 0.7482; 0.3349 0.6662 0.7466; 0.6668 0.0007 0.9987", "Si": "0.3351 0.6608 0.2523; 0.3320 0.4990 0.4985; 0.8344 0.4181 0.2518; 0.6680 0.6637 0.2532", "N": "0.9987 0.9988 0.1889; 0.1667 0.2520 0.1873; 0.0012 0.1689 0.4374; 0.1773 0.4239 0.4398; 0.0002 0.0018 0.6892; 0.1665 0.2501 0.6894; 0.9987 0.1679 0.9407; 0.1678 0.4177 0.9369; 0.9876 0.4933 0.1935; 0.1820 0.7392 0.1959; 0.9984 0.6652 0.4371; 0.1620 0.9119 0.4356; 0.9997 0.4996 0.6875; 0.1611 0.7521 0.6862; 0.0005 0.6658 0.9439; 0.1656 0.9155 0.9423; 0.3348 0.9978 0.1872; 0.4997 0.2544 0.1888; 0.3329 0.1723 0.4348; 0.4873 0.4253 0.4400; 0.3329 0.9986 0.6965; 0.4993 0.2464 0.6877; 0.3338 0.1669 0.9403; 0.4991 0.4197 0.9469; 0.3313 0.5105 0.1933; 0.5015 0.7289 0.2000; 0.3334 0.6524 0.4270; 0.5038 0.9117 0.4355; 0.3273 0.4990 0.6635; 0.5067 0.7508 0.6817; 0.3332 0.6652 0.9419; 0.4965 0.9106 0.9395; 0.6670 0.0024 0.1940; 0.8312 0.2670 0.1932; 0.6648 0.1698 0.4388; 0.8339 0.4170 0.4233; 0.6674 0.0005 0.6895; 0.8338 0.2517 0.6863; 0.6673 0.1737 0.9375; 0.8335 0.4187 0.9377; 0.6806 0.5059 0.1999; 0.8181 0.7429 0.1936; 0.6688 0.6650 0.4229; 0.8334 0.9178 0.4404; 0.6731 0.5030 0.6816; 0.8338 0.7496 0.6875; 0.6668 0.6655 0.9385; 0.8387 0.9128 0.9373"}}, "run_times": ["one phase's search with PET-MAD, and its r²SCAN+rVV10 relaxations in our DFT code, 2 runs (96 atoms): 94 to 130 s each on 8 vCPUs (AMD EPYC).", "one phase's r²SCAN+rVV10 relaxations in our DFT code as a clamped film, with starts and steps from PET-MAD (96 atoms): 131 s on 8 vCPUs (AMD EPYC).", "one route's r²SCAN+rVV10 relaxations and elastic bands in our DFT code, with starts and steps from PET-MAD (96 atoms): 1,100 s on 8 vCPUs (AMD EPYC 9755).", "r²SCAN+rVV10 single points in our DFT code, with a search for lower electronic states and Bader charges (96 atoms): 447 s on 8 vCPUs (AMD EPYC 9755).", "the phases, bands and saddle relaxed again in r²SCAN, in our DFT code, with steps from PET-MAD (96 atoms): 877 s on 8 vCPUs (AMD EPYC 9755).", "r²SCAN single points in our DFT code, with a search for lower electronic states (96 atoms): 111 s on 8 vCPUs (AMD EPYC 9755).", "the phases, bands and saddle relaxed again in PBEsol, in our DFT code, with steps from PET-MAD (96 atoms): 659 s on 8 vCPUs (AMD EPYC 9755).", "PBEsol single points in our DFT code, with a search for lower electronic states (96 atoms): 78 s on 8 vCPUs (AMD EPYC 9755).", "the phases, bands and saddle relaxed again in LDA, in our DFT code, with steps from PET-MAD (96 atoms): 520 s on 8 vCPUs (AMD EPYC 9755).", "LDA single points in our DFT code, with a search for lower electronic states (96 atoms): 66 s on 8 vCPUs (AMD EPYC 9755).", "HSE06 single points in our DFT code, with a search for lower electronic states (96 atoms): 29 s on one H100."]}